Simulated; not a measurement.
{"formula": "Ca2Ni4AsP3", "space_group": "P-4m2", "property": "Bader charges", "method": {"name": "r²SCAN, with Bader's analysis of the density", "program": "our DFT code", "known_error": "In our tests on over 100 crystals, our DFT code's and VASP's mean charges of an element differed by 0.01 e in the median, and by about 0.3 e at most, in perchlorates, where our DFT code's match a calculation with all the electrons."}, "notes": ["Sites are numbered by element in the order of the structure's list, and are given only where an element's atoms differ by 0.05 e or more.", "A Bader charge is not an oxidation state: in a salt it's usually smaller, and in an alloy it also counts how the atoms share the space.", "Our own script averages the atoms' charges, and gives any maximum of the density on a bond between two like atoms of a non-metal or metalloid to those atoms.", "Electrons between the atoms, as in an electride, count as an atom's unless the density has a maximum there."], "values": {"mean_charges_e": {"Ca": 1.39, "Ni": -0.05, "As": -0.29, "P": -0.76}, "charges_of_unlike_sites_e": {"Ni1": 0.03, "Ni2": 0.03, "Ni3": -0.13, "P1": -0.56, "P2": -0.86}, "mean_basin_volumes_Å3": {"Ca": 12.2, "Ni": 12.7, "As": 17.3, "P": 18.3}}, "structure": {"cell": {"a": 3.986, "c": 9.294}, "sites": [["Ca", "2g", 0, 0.5, 0.2468], ["Ni", "1a", 0, 0, 0], ["Ni", "1b", 0.5, 0.5, 0], ["Ni", "2g", 0, 0.5, 0.627], ["As", "1c", 0.5, 0.5, 0.5], ["P", "1d", 0, 0, 0.5], ["P", "2g", 0, 0.5, 0.871]], "relaxed_in": "r²SCAN", "starting_structure": "a calculated one from the Alexandria database"}, "ground_state": {"method": "r²SCAN", "program": "our DFT code", "energy_above_hull_meV_per_atom": 70, "magnetic_order": "none"}, "run_times": {"this_property": ["Our DFT code, r²SCAN single point with Bader charges (10 atoms, 588 k-points): 51 s on 4 vCPUs (AMD EPYC)."]}}